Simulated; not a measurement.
{"formula": "C5H7NO5S", "space_group": "P2_1/c", "property": "electric field gradients and quadrupole couplings", "method": {"name": "r²SCAN+rVV10", "program": "dft", "known_error": "In our tests on 74 crystals, 83 quadrupole couplings of various elements lay typically 10% from the measured ones, and within 25% four times in five, though small ones can be far off."}, "notes": ["The gradients are for atoms at rest. Vzz is the tensor's principal value of largest size. A coupling is the size of eQVzz/h, for the isotope's tabulated quadrupole moment Q (Stone, IAEA, INDC(NDS)-0833, 2021). A site's number counts its element's sites in the structure's order.", "Our tests had no ²H, and no ¹⁴N in a molecule. Where water or a CH₃, NH₃ or NH₄ group turns, a measured coupling is an average, and can be far smaller.", "The remaining notes are on the crystal's structure and ground state.", "In a crystal of molecules, the gap in r²SCAN+rVV10 was typically 35 to 45% narrower than by G₀W₀ in our tests."], "caution": "Some of these results are doubtful; see the notes after them.", "structure": {"cell": {"a": 10.321, "b": 10.54, "c": 6.486, "beta": 97.06}, "sites": [["C", "4e", 0.0761, 0.2495, 0.3207], ["C", "4e", 0.0916, 0.117, 0.3233], ["C", "4e", 0.188, 0.1736, 0.8401], ["C", "4e", 0.2154, 0.0673, 0.3444], ["C", "4e", 0.3087, 0.2291, 0.86], ["H", "4e", 0.0081, 0.0543, 0.3089], ["H", "4e", 0.1116, 0.7428, 0.2056], ["H", "4e", 0.1788, 0.0715, 0.8393], ["H", "4e", 0.2343, 0.5334, 0.8508], ["H", "4e", 0.3759, 0.6463, 0.6207], ["H", "4e", 0.3981, 0.1749, 0.8728], ["H", "4e", 0.4121, 0.1033, 0.3746], ["O", "4e", 0.0388, 0.6937, 0.6994], ["O", "4e", 0.2175, 0.6368, 0.191], ["O", "4e", 0.3536, 0.5795, 0.5104], ["O", "4e", 0.413, 0.7402, 0.8082], ["O", "4e", 0.4293, 0.5424, 0.1794], ["N", "4e", 0.3204, 0.1436, 0.3619], ["S", "4e", 0.3543, 0.6327, 0.2846]], "relaxed_in": "r²SCAN+rVV10", "starting_structure": "a measured one from the Crystallography Open Database"}, "values": {"sites": {"C1": {"Vzz_1e21_V_per_m2": -3.84, "asymmetry": 0.67}, "C2": {"Vzz_1e21_V_per_m2": 1.98, "asymmetry": 0.34}, "C3": {"Vzz_1e21_V_per_m2": 2.18, "asymmetry": 0.28}, "C4": {"Vzz_1e21_V_per_m2": -3.49, "asymmetry": 0.84}, "C5": {"Vzz_1e21_V_per_m2": -3.46, "asymmetry": 0.76}, "H1": {"Vzz_1e21_V_per_m2": 2.89, "asymmetry": 0.07, "isotope": "2H", "quadrupole_coupling_size_MHz": 0.2, "highest_NQR_line_MHz": 0.153}, "H2": {"Vzz_1e21_V_per_m2": 2.52, "asymmetry": 0.18, "isotope": "2H", "quadrupole_coupling_size_MHz": 0.174, "highest_NQR_line_MHz": 0.139}, "H3": {"Vzz_1e21_V_per_m2": 2.84, "asymmetry": 0.08, "isotope": "2H", "quadrupole_coupling_size_MHz": 0.196, "highest_NQR_line_MHz": 0.151}, "H4": {"Vzz_1e21_V_per_m2": 2.83, "asymmetry": 0.08, "isotope": "2H", "quadrupole_coupling_size_MHz": 0.195, "highest_NQR_line_MHz": 0.15}, "H5": {"Vzz_1e21_V_per_m2": 2.47, "asymmetry": 0.17, "isotope": "2H", "quadrupole_coupling_size_MHz": 0.171, "highest_NQR_line_MHz": 0.135}, "H6": {"Vzz_1e21_V_per_m2": 2.81, "asymmetry": 0.07, "isotope": "2H", "quadrupole_coupling_size_MHz": 0.194, "highest_NQR_line_MHz": 0.149}, "H7": {"Vzz_1e21_V_per_m2": 2.71, "asymmetry": 0.18, "isotope": "2H", "quadrupole_coupling_size_MHz": 0.187, "highest_NQR_line_MHz": 0.149}, "O1": {"Vzz_1e21_V_per_m2": 13.7, "asymmetry": 0.3, "isotope": "17O", "quadrupole_coupling_size_MHz": 8.48, "highest_NQR_line_MHz": 2.5}, "O2": {"Vzz_1e21_V_per_m2": 13.3, "asymmetry": 0.06, "isotope": "17O", "quadrupole_coupling_size_MHz": 8.24, "highest_NQR_line_MHz": 2.47}, "O3": {"Vzz_1e21_V_per_m2": 15.0, "asymmetry": 0.81, "isotope": "17O", "quadrupole_coupling_size_MHz": 9.31, "highest_NQR_line_MHz": 2.54}, "O4": {"Vzz_1e21_V_per_m2": 13.0, "asymmetry": 0.23, "isotope": "17O", "quadrupole_coupling_size_MHz": 8.04, "highest_NQR_line_MHz": 2.39}, "O5": {"Vzz_1e21_V_per_m2": 12.8, "asymmetry": 0.15, "isotope": "17O", "quadrupole_coupling_size_MHz": 7.92, "highest_NQR_line_MHz": 2.36}, "N": {"Vzz_1e21_V_per_m2": 2.59, "asymmetry": 0.79, "Vzz_axis": "at 89° to the line to its nearest atom, an H", "isotope": "14N", "quadrupole_coupling_size_MHz": 1.28, "highest_NQR_line_MHz": 1.21}, "S": {"Vzz_1e21_V_per_m2": 4.8, "asymmetry": 0.45, "isotope": "33S", "quadrupole_coupling_size_MHz": 8.06, "highest_NQR_line_MHz": 4.16}}}, "ground_state": {"method": "r²SCAN+rVV10", "program": "dft", "energy_above_hull_meV_per_atom": 156, "magnetic_order": "none"}, "notes_on_the_results": {"notes": ["By Löwdin's projections, N's p orbital along the axis of Vzz holds 1.19 electrons, and the two across it 1.37 each on average. These counts move charge from anions to cations, so they compare only between sites with like neighbours, and to about 0.03 electron. In our tests an imbalance of under 0.2 electron followed the gradient poorly.", "Where the asymmetry is near 1, Vzz's sign and axis say little.", "The remaining notes are on the crystal's structure and ground state.", "Its volume ends 8% smaller than in the measured structure from which it began. The calculation leaves out thermal and zero-point expansion."]}, "run_times": {"this_property": ["r²SCAN+rVV10 single point with electric field gradients (76 atoms, 60 k-points): 33 s on 16 vCPUs (Intel Xeon).", "r²SCAN+rVV10 single point (76 atoms, 60 k-points): 55 s on 16 vCPUs (Intel Xeon).", "Together these used 23 vCPU-minutes."]}}